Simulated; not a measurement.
{"formula": "Ba2Zr2Si3O12", "space_group": "P2_13", "property": "spin–orbit splittings at the band edges", "method": {"name": "r²SCAN with spin–orbit coupling", "program": "dft", "known_error": "In our tests on 11 semiconductors with no atom heavier than tellurium, r²SCAN's split-off energies were typically 5% under the measured ones (in Carrier and Wei, arXiv:cond-mat/0403409), while its gaps are usually too narrow, and its spin splittings have had only one test against measurement (Sakano et al., arXiv:1205.3005)."}, "notes": ["The bands, and so the gap, were made self-consistent with spin–orbit coupling, with no atom moved.", "Coordinates of k are in the reciprocal axes of the conventional cell.", "The remaining notes are on the crystal's structure and ground state.", "The gap in r²SCAN is typically 20 to 30% too narrow, by our tests."], "structure": {"cell": {"a": 10.332}, "sites": [["Ba", "4a", 0.0508, 0.0508, 0.0508], ["Ba", "4a", 0.8206, 0.8206, 0.8206], ["Zr", "4a", 0.3353, 0.3353, 0.3353], ["Zr", "4a", 0.6045, 0.6045, 0.6045], ["Si", "12b", 0.0234, 0.211, 0.378], ["O", "12b", 0.0148, 0.5488, 0.7661], ["O", "12b", 0.0157, 0.0639, 0.3211], ["O", "12b", 0.0535, 0.807, 0.2214], ["O", "12b", 0.0952, 0.8283, 0.7492]], "relaxed_in": "r²SCAN", "starting_structure": "a calculated one from the Materials Project"}, "values": {"r²SCAN_gap_without_the_coupling_eV": 5.08, "r²SCAN_gap_with_the_coupling_eV": 5.08, "valence_top_at": "near k = (0.17, 0, 0)", "conduction_bottom_at": "Γ", "valence_spin_splitting_meV": 6, "conduction_spin_splitting_meV": 0, "conduction_spin_splitting_coefficient_α_eV_Å": "under 0.05"}, "ground_state": {"method": "r²SCAN", "program": "dft", "energy_above_hull_meV_per_atom": 23, "magnetic_order": "none"}, "notes_on_the_results": {"notes": ["Without the coupling, neither edge is a threefold level that lies clear of the other bands, so no split-off energy is given.", "Spins at the valence edge: the band's two branches lie 6.1 meV apart. The edge lies 0.101 Å⁻¹ from Γ, where time reversal makes them meet, and 12 meV higher than the band there. That is more than the splitting, so the edge has been moved by something else, and no linear coefficient describes it.", "Spins at the conduction edge: the band's two branches lie within 1 meV of each other. Near Γ they have no splitting that is linear in k, or one with a coefficient under 0.05 eV Å. The fit gives about 0.009, which is too small to be resolved here."]}, "run_times": {"this_property": ["r²SCAN+SOC single point with band energies (76 atoms, 3×3×3 k-mesh, with a search for the band edges over many further k-points): 11 min on 16 vCPUs (Intel Xeon)."]}}